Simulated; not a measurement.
{"formula": "Pt2Cu3Zn4", "space_group": "C2/m", "property": "orbital make-up of the electronic states", "method": {"name": "r²SCAN, with Löwdin's projections of the states", "program": "our DFT code", "known_error": "In our tests on 61 crystals, our DFT code and VASP agreed within 0.05 eV on a centre and 1 point on a share nine times in ten, but another choice of orbitals often changes a share by 10 to 60% of itself, and typically moves a centre by 0.1 eV, or by 0.3 for an early metal's d and 0.7 for a metal's p."}, "notes": ["Our DFT code projects the states on free atoms' orbitals, made orthogonal by Löwdin's method, and our own script averages over energy, so counts and shares are approximate.", "A shell's centre is the mean energy of the middle 80% of its filled states, over all its element's atoms, and its marks are the means around their 10% and 90% points. Its count includes its share of the bonds, so a formally empty shell has one too.", "In our tests against measurement (in arXiv:1505.05245 and arXiv:2007.11150), r²SCAN put the d states of Zn and Cd 1.6 to 3.2 eV too high.", "Energies are from the Fermi level, and states are counted down to −12 eV, or −17 for Zn 3d. A shell may have gaps between its marks, so its centre is a mean and needn't be a level. Weight in a distant band can pull a mark far out, and the centre too.", "Densities of states are of both spins, and are converged to about 5%, except beside narrow peaks and in dips. Those at the Fermi level are averaged over about 0.1 eV, so beside a steep edge they take in its tail.", "These states are calculated without spin–orbit coupling, which would split Pt 5d."], "caution": "Some of these results are doubtful; see the notes after them.", "structure": {"cell": {"a": 8.108, "b": 3.831, "c": 7.926, "beta": 105.11}, "sites": [["Pt", "4i", 0.3329, 0, 0.7799], ["Cu", "2a", 0, 0, 0], ["Cu", "4i", 0.3363, 0, 0.4416], ["Zn", "4i", 0.0085, 0, 0.3402], ["Zn", "4i", 0.3346, 0, 0.1125]], "relaxed_in": "r²SCAN", "starting_structure": "a calculated one from the Alexandria database"}, "values": {"filled_shells": {"Pt 5d": {"electrons_per_atom": 9.4, "centre_eV": -3.6, "lower_mark_eV": -6.1, "upper_mark_eV": -1.8}, "Cu 3d": {"electrons_per_atom": 9.8, "centre_eV": -3.11, "lower_mark_eV": -4.5, "upper_mark_eV": -2.1}, "Zn 3d": {"electrons_per_atom": 10.0, "centre_eV": -7.67, "lower_mark_eV": -8.1, "upper_mark_eV": -6.8}}, "states_at_the_fermi_level_per_eV_per_atom": 0.25, "mean_states_per_eV_per_atom_in_ranges_from_the_fermi_level": {"−1.5 to 0 eV": 0.33, "−0.3 to 0 eV": 0.25, "0 to 0.3 eV": 0.25, "0 to 1.5 eV": 0.26}, "shares_at_the_fermi_level_percent": {"Pt 5d": 16, "Cu 3d": 10, "Zn 3d": 1, "the rest": 72}, "states_at_the_fermi_level_per_eV_per_atom_of_its_element": {"Pt 5d": 0.18, "Cu 3d": 0.076, "Zn 3d": 0.007}}, "ground_state": {"method": "r²SCAN", "program": "our DFT code", "energy_above_hull_meV_per_atom": 10, "magnetic_order": "none"}, "notes_on_the_results": {"notes": ["Within 1.5 eV of the Fermi level the density of states, per eV and atom and averaged over about 0.1 eV, is highest (0.44) at −1.15 eV. Within 1.5 eV of the Fermi level it is lowest (0.23) at the upper end of that range.", "The rest of the states lies in shells that aren't named, such as most elements' outer s, or in no orbital, as between the atoms. At the Fermi level it is so large that the named shells are a poor description. Most metals' empty p shells aren't projected on, so their neighbours' counts and shares take in part of that weight."]}, "run_times": {"this_property": ["Our DFT code, r²SCAN single point with density of states (9 atoms, 500 k-points, 3,249-point k-mesh for the density of states): 46 s on 16 vCPUs (AMD EPYC)."]}}